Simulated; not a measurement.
{"formula": "TiCu4In", "space_group": "F-43m", "property": "magnetic moments under pressure", "method": {"name": "r²SCAN, from cells of slightly less and more volume with the shape and atoms relaxed, at 0 K", "program": "dft", "known_error": "In our tests of r²SCAN on three strongly magnetic metals, the net moment's fall with pressure was within 12% of the measured one in two of them, but three times too small in YFe₂, and in 29 crystals whose d ln m/d ln V was 1 or more, another meta-GGA found no magnetic order in half, and typically differed by a factor of two in the rest."}, "notes": ["The remaining notes are on the crystal's structure and ground state.", "r²SCAN can give a metal moments that are too large, or that the real one lacks, and can choose the wrong order."], "values": {"log_moment_slope_with_log_volume": 2.14, "hydrostatic_bulk_modulus_GPa": 136}, "structure": {"cell": {"a": 6.923}, "sites": [["Ti", "4a", 0, 0, 0], ["Cu", "16e", 0.6254, 0.6254, 0.6254], ["In", "4c", 0.25, 0.25, 0.25]], "relaxed_in": "r²SCAN", "starting_structure": "a calculated one from the Alexandria database"}, "ground_state": {"method": "r²SCAN", "program": "dft", "energy_above_hull_meV_per_atom": 20, "magnetic_order": "antiferromagnetic"}, "notes_on_the_results": {"notes": ["With 2% less and more volume (steps of 0.02 in ln V), and the shape and atoms relaxed, in the same magnetic order, the pressure changes by +2.86 and −2.59 GPa, which is a bulk modulus of 136 GPa.", "The integral of the spin density's size, which is 0.20 μB per atom, changes by −4.29% when squeezed and by +4.27% when stretched, so d ln m/d ln V is 2.14."]}, "run_times": {"this_property": ["r²SCAN relaxation in a fixed cell, 5 runs (24 atoms, 245 k-points, spin-polarised): from 52 s to 83 s (both of those: 1 step) on 16 vCPUs, summing to 5.9 min."]}}